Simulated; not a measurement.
{"formula": "Zr2InC", "space_group": "P6_3/mmc", "property": "shifts of the vibrations at Γ with pressure", "method": {"name": "harmonic modes at Γ, from force constants by perturbation theory in r²SCAN, in cells with 2% less and more volume, with the shape and atoms relaxed", "program": "The DFT code, with our own scripts for the modes and their slopes", "known_error": "In our only test on a metal, Sb, the slope was nearly twice the measured one, while in 14 insulators without moments, half of 62 measured slopes, all under 10 cm⁻¹ per GPa, were met within 0.4."}, "notes": ["A Grüneisen parameter is −d ln ν/d ln V, and a slope is that times the frequency over the bulk modulus, both at zero pressure and 0 K.", "In our tests, two codes' Grüneisen parameters differed by up to 0.15 for lines above 170 cm⁻¹, and mostly by up to 0.4 for those from 90 to 150, and none under 90 was compared. For a line near 90 cm⁻¹ that pressure softens fast, they were −5.9 and −4.4.", "In our tests on 20 non-magnetic metals in r²SCAN, 1.5 times the k-points along each axis changed the highest line's Grüneisen parameter by 3% or less in 18, and by 10 and 14% in the other two.", "The k-points can move a metal's low modes far: in our tests a denser mesh raised one by half in one metal, and made a large imaginary one real in another."], "caution": "Some of these results are doubtful; see the notes after them.", "structure": {"cell": {"a": 3.363, "c": 15.029}, "sites": [["Zr", "4f", "1/3", "2/3", 0.5824], ["In", "2c", "1/3", "2/3", 0.25], ["C", "2a", 0, 0, 0]], "relaxed_in": "r²SCAN", "starting_structure": "a calculated one from the Materials Project"}, "values": {"highest_mode_slope_cm-1_per_GPa": 4.7, "highest_mode_gruneisen_parameter": 1.04, "least_gruneisen_parameter_of_modes_from_50_cm-1": 0.9, "modes": [{"frequency_cm-1": 62, "symmetry": "E2u", "allowed_in": "neither Raman nor infrared", "gruneisen_parameter": 1.8, "slope_cm-1_per_GPa": 0.9, "kinetic_energy_and_motion": "Zr 94%"}, {"frequency_cm-1": 66, "symmetry": "E2g", "allowed_in": "Raman", "gruneisen_parameter": 2.0, "slope_cm-1_per_GPa": 1.1, "kinetic_energy_and_motion": "In 99%"}, {"frequency_cm-1": 85, "symmetry": "E1u", "allowed_in": "infrared", "gruneisen_parameter": 2.2, "slope_cm-1_per_GPa": 1.5, "kinetic_energy_and_motion": "In 63%, Zr 35%"}, {"frequency_cm-1": 107, "symmetry": "B2u", "allowed_in": "neither Raman nor infrared", "gruneisen_parameter": 2.1, "slope_cm-1_per_GPa": 1.8, "kinetic_energy_and_motion": "Zr 95%"}, {"frequency_cm-1": 125, "symmetry": "B1g", "allowed_in": "neither Raman nor infrared", "gruneisen_parameter": 1.8, "slope_cm-1_per_GPa": 1.8, "kinetic_energy_and_motion": "In 95%"}, {"frequency_cm-1": 171, "symmetry": "A2u", "allowed_in": "infrared", "gruneisen_parameter": 2.25, "slope_cm-1_per_GPa": 3.0, "kinetic_energy_and_motion": "In 63%, Zr 36%"}, {"frequency_cm-1": 179, "symmetry": "E2g", "allowed_in": "Raman", "gruneisen_parameter": 1.06, "slope_cm-1_per_GPa": 1.5, "kinetic_energy_and_motion": "Zr 99%"}, {"frequency_cm-1": 181, "symmetry": "E1g", "allowed_in": "Raman", "gruneisen_parameter": 1.01, "slope_cm-1_per_GPa": 1.4, "kinetic_energy_and_motion": "Zr 100%"}, {"frequency_cm-1": 262, "symmetry": "A1g", "allowed_in": "Raman", "gruneisen_parameter": 0.9, "slope_cm-1_per_GPa": 1.9, "kinetic_energy_and_motion": "Zr 100%"}, {"frequency_cm-1": 274, "symmetry": "B1g", "allowed_in": "neither Raman nor infrared", "gruneisen_parameter": 1.09, "slope_cm-1_per_GPa": 2.4, "kinetic_energy_and_motion": "Zr 95%"}, {"frequency_cm-1": 513, "symmetry": "A2u", "allowed_in": "infrared", "gruneisen_parameter": 1.02, "slope_cm-1_per_GPa": 4.2, "kinetic_energy_and_motion": "C 95%; stretches Zr–C"}, {"frequency_cm-1": 523, "symmetry": "B2u", "allowed_in": "neither Raman nor infrared", "gruneisen_parameter": 1.0, "slope_cm-1_per_GPa": 4.1, "kinetic_energy_and_motion": "C 95%; stretches Zr–C"}, {"frequency_cm-1": 563, "symmetry": "E1u", "allowed_in": "infrared", "gruneisen_parameter": 1.06, "slope_cm-1_per_GPa": 4.7, "kinetic_energy_and_motion": "C 94%; stretches Zr–C"}, {"frequency_cm-1": 565, "symmetry": "E2u", "allowed_in": "neither Raman nor infrared", "gruneisen_parameter": 1.04, "slope_cm-1_per_GPa": 4.7, "kinetic_energy_and_motion": "C 94%; stretches Zr–C"}], "bulk_modulus_GPa": 126, "percent_change_of_axes_for_1_percent_of_volume": {"a": 0.31, "c": 0.38}}, "measured": ["Measured: bulk modulus 127 GPa (MAX phase).", "Measured: bulk modulus 127 GPa (211 MAX phase, hexagonal, powder, high-pressure XRD in DAC)."], "ground_state": {"method": "r²SCAN", "program": "dft", "energy_above_hull_meV_per_atom": 0, "magnetic_order": "none"}, "notes_on_the_results": {"notes": ["If it's really a metal, free electrons largely hide the infrared lines.", "A separate calculation of its harmonic spectrum, by frozen waves, found no imaginary mode at its own wavevectors."]}, "run_times": {"this_property": ["r²SCAN relaxation in a fixed cell, 3 runs (8 atoms, 900 k-points): from 8 s (2 steps) to 18 s (3 steps) on 16 vCPUs, summing to 36 s.", "r²SCAN relaxation in a fixed cell, 2 runs (8 atoms, 900 k-points): 9 s (1 step) and 11 s (2 steps) on 16 vCPUs (AMD EPYC).", "r²SCAN DFPT Γ-point phonons with their ground state, 3 runs (8 atoms, 900 k-points): 3.8 to 4.4 min each on 16 vCPUs (AMD EPYC), summing to 12 min.", "Together these used 3.6 vCPU-hours."]}}